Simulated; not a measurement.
{"property": "XPS core-level shifts at a defect", "host": "β-Ga₂O₃", "formula": "Ga2O3", "space_group": "C2/m", "defect": "S on a site of O next to an interstitial Ga", "symbol": "S_O–Ga_i(+1)", "charge": 1, "series": ["Core-level shifts of S in β-Ga₂O₃", "Core-level shifts of the host's atoms around a guest on a site of O next to an interstitial Ga in β-Ga₂O₃"], "method": "Every value is calculated by DFT, and not measured, in the plane-wave PAW program VASP 6.6.1. The cell has 170 sites, on a lattice from r²SCAN in our DFT code, with one mean-value k-point, a cutoff of 410 eV, a finer grid for the density than usual and the PAW files Ga_d_GW, O and S_GW. The start is the lowest state of this charge in an earlier search of many sites, shapes and spins, in r²SCAN and HSE06. Its relaxation is in the meta-GGA r²SCAN, as a closed shell. That state's bonds, charges and core levels are used to choose at most three atoms, within 5.5 Å of the defect. On that structure, r²SCAN, the screened hybrid HSE06 and the GGA PBEsol give each one's binding energy as the difference of two total energies (ΔSCF), without and with a whole core hole. Its electron leaves the cell, the valence electrons relax, and the atoms and the other core electrons are held. The hole has no spin, and there is no spin–orbit coupling. Such an energy holds a constant of the PAW file, so only its shift is given, from a reference in the same supercell. Our own code aligns each cell with the perfect one by its far atoms' core levels, and takes out the potential of a charged defect's images, as Kumagai and Oba's point charges (Phys. Rev. B 89, 195205) in the crystal's calculated static permittivity. Bader charges are from critic2, with the smooth valence density summed in the whole density's basins, so they can differ from all-electron ones. The warm-ups start from neutral atoms' density, which in a charged cell draws a harmless warning from VASP's mixer (BRMIX).", "definitions": "A positive shift is to a higher binding energy. It's that between two peaks of one sample, with one Fermi level, in the limit of few defects. A defect that moves the Fermi level also moves all the peaks together, which isn't counted. A charged defect's own potential is counted, with no screening by free carriers or by a nearby defect of the other sign. The initial-state part is from the Kohn–Sham core level in the ground state, and the screening part is the rest, which is negative where the electrons screen the hole better than at the reference. The final state is the one that an SCF with a closed shell reached, and there are no satellites, widths or intensities. Few atoms lie beside a dilute defect, so a shift doesn't show that its peak could be seen. A small v is a vacancy.", "lab_check": "This method missed its lab check, whose mark was a mean miss of 25%. On 36 shifts of a host's atom with one or two known bonds changed, r²SCAN's mean miss was 0.63 eV, or 56% of the measured shifts' mean size (59% in HSE06 and 52% in PBEsol). Of the 34 that were measured at 0.3 eV or more, it gave 33 the right sign and 1 almost no shift, but it gave the smaller shift of Si–H in silicon the wrong sign. All are lines of O, C, Si, Ge or As, so no metal's line was checked, and none was measured at a lone defect in a bulk crystal. They are of the same bond at a surface, at an interface or in a film, where its strain, screening and charge differ. Our shift was too large in 13 of the 14 where our defect was charged (mostly O–H), and too small in 15 of the 22 where it was neutral. On 6 shifts between two forms of a guest, mostly in heavily doped or implanted samples, r²SCAN's mean miss was 2.55 eV (89%), with every sign right. Most of that miss is from two shifts in SiO₂ between forms of opposite charge, which it made about 2.5 times too large.", "known_error": "In our tests in r²SCAN, a cell about twice as large moved 35 shifts at 16 charged defects by a mean 0.02 eV (1.5% of their mean size) and at most 0.08, and 12 shifts at 6 neutral ones by a mean 0.04 eV (6%) and at most 0.15, at a deep defect in silicon. A cutoff of 600 eV with harder PAW files for the light elements moved 20 shifts by a mean 0.01 eV (0.7%). Like atoms' core levels in the perfect cells differ by up to 0.04 eV, and mostly by under 0.01, so a shift of under 0.1 eV means little. Searching 61 defects again, with three times the random moves, found a lower state at 7 of their 183 stable charges (4%).", "notes": ["In our tests on a few gas molecules, the frozen core of this PAW file for S made S 2p shifts about 6% larger than all-electron ΔSCF's in PySCF."], "lines": [{"line": "S 2p", "atom": "S3", "which": "the defect's own S", "neighbours_in_r²SCAN": "4 Ga at 2.25 to 2.31 Å and 3 O at 2.85 to 2.90 Å", "Bader_charge_in_r²SCAN_e": -1.01, "against": "the line of S_O(0) in the same crystal", "shift_eV": {"r²SCAN": 0.71, "HSE06": 0.71, "PBEsol": 0.69}, "agreement_between_methods": "The three methods agree on the sign. They span 0.02 eV, or 3% of their mean size.", "parts_in_r²SCAN_eV": {"initial_state": 0.73, "screening": -0.02}, "alignment_and_images_included_in_r²SCAN_eV": 0.37, "reference_sites_in_r²SCAN": [{"neighbours": "3 Ga at 2.18 to 2.28 Å", "Bader_charge_e": -0.97}]}, {"line": "Ga 2p", "atom": "Ga2", "which": "part of the defect itself, on no site of Ga's own or sharing one", "neighbours_in_r²SCAN": "3 O at 1.95 to 2.01 Å, 1 Ga at 2.23 Å and 1 S at 2.31 Å", "Bader_charge_in_r²SCAN_e": 1.29, "against": "the mean line of Ga's sites in the perfect crystal", "shift_eV": {"r²SCAN": -0.58, "HSE06": -0.68, "PBEsol": -0.45}, "agreement_between_methods": "The three methods agree on the sign. They span 0.23 eV, or 40% of their mean size.", "parts_in_r²SCAN_eV": {"initial_state": 0.22, "screening": -0.8}, "alignment_and_images_included_in_r²SCAN_eV": 0.45, "reference_sites_in_r²SCAN": [{"share": 0.5, "neighbours": "4 O at 1.84 to 1.87 Å", "Bader_charge_e": 1.91, "shift_from_the_mean_eV": 0.04}, {"share": 0.5, "neighbours": "6 O at 1.94 to 2.08 Å", "Bader_charge_e": 2.0, "shift_from_the_mean_eV": -0.04}]}, {"line": "O 1s", "atom": "O10", "which": "of the O at and around the defect, the one with the largest initial-state shift, which is on or near a site of its own, 2.1 Å from the nearest part of the defect", "neighbours_in_r²SCAN": "4 Ga at 1.90 to 2.13 Å", "Bader_charge_in_r²SCAN_e": -1.31, "against": "the line of O on the same kind of site in the perfect crystal", "shift_eV": {"r²SCAN": 0.91, "HSE06": 0.92, "PBEsol": 0.89}, "shift_from_the_mean_line_of_all_its_sites_eV": {"r²SCAN": 1.03, "HSE06": 1.05, "PBEsol": 1.0}, "agreement_between_methods": "The three methods agree on the sign. They span 0.03 eV, or 3% of their mean size.", "parts_in_r²SCAN_eV": {"initial_state": 1.18, "screening": -0.27}, "alignment_and_images_included_in_r²SCAN_eV": 0.43, "reference_sites_in_r²SCAN": [{"share": 0.33, "neighbours": "4 Ga at 1.87 to 2.08 Å", "Bader_charge_e": -1.31, "shift_from_the_mean_eV": 0.1}, {"is_this_atom's": true, "share": 0.33, "neighbours": "3 Ga at 1.84 to 1.94 Å", "Bader_charge_e": -1.3, "shift_from_the_mean_eV": 0.12}, {"share": 0.33, "neighbours": "3 Ga at 1.84 to 1.94 Å", "Bader_charge_e": -1.3, "shift_from_the_mean_eV": -0.22}]}], "structure_in_r²SCAN": {"shape": "One Ga lies between the sites, with 4 O at 1.85 to 2.09 Å and 1 Ga at 2.23 Å. One Ga lies between the sites, with 3 O at 1.95 to 2.01 Å, 1 Ga at 2.23 Å and 1 S at 2.31 Å. One S lies on a 3-fold site of O, with 4 Ga at 2.25 to 2.31 Å and 3 O at 2.85 to 2.90 Å. A 6-fold site of Ga is empty, 1.15 Å from the Ga, 1.08 Å from the Ga and 3.39 Å from the S. The empty site of Ga is of kind 2 of 2, which has 6 O at 1.94 to 2.08 Å in the perfect crystal. The site of O that holds S is of kind 3 of 3, which has 3 Ga at 1.84 to 1.94 Å in the perfect crystal.", "largest_force_eV_per_Å": 0.03, "triplet_above_the_closed_shell_at_this_structure_and_k_point_eV": 1.57, "nearest_and_most_shifted_atoms": {"columns": "atom, x, y and z (Å from the defect's middle), Bader charge (e), and initial-state shift (eV; Ga 2p, O 1s and S 2p) from its own site in the perfect crystal, or for one of the defect's own atoms from its reference", "rows": ["Ga1 -1.506 -0.006 1.287 +1.36 +0.27", "Ga2 0.171 0.000 -0.184 +1.29 +0.22", "S3 1.959 0.007 -1.646 -1.01 +0.73", "O4 -2.941 -0.003 0.114 -1.31 +0.06", "O5 -0.131 -1.826 -0.804 -1.29 +0.06", "O6 -0.140 1.823 -0.813 -1.29 +0.07", "O7 -0.852 -1.698 2.111 -1.30 +0.33", "O8 -0.856 1.696 2.101 -1.31 +0.32", "O9 1.464 -0.001 1.361 -1.31 +0.43", "O10 -2.915 -0.002 2.828 -1.31 +1.18", "Ga11 3.013 0.012 0.342 +1.79 +0.80", "Ga12 2.533 1.669 -3.122 +1.92 +0.52", "Ga13 2.527 -1.663 -3.116 +1.92 +0.51", "Ga14 -2.169 -1.641 3.433 +1.89 +0.50", "Ga15 -2.169 1.638 3.427 +1.89 +0.48", "O16 2.667 0.006 -4.406 -1.30 +0.36", "O17 -1.700 -0.003 -2.632 -1.29 +0.51", "Ga18 -5.027 0.000 2.589 +1.99 +0.52"]}, "references": {"S_O(0)": "One S lies 0.43 Å from a 3-fold site of O, with 3 Ga at 2.18 to 2.28 Å. The site of O that holds S is of kind 3 of 3, which has 3 Ga at 1.84 to 1.94 Å in the perfect crystal."}, "primitive_cell_Å": ["0.0000 3.0398 0.0000", "-1.3888 0.0000 5.6410", "6.1283 -1.5199 0.0022"], "supercell_matrix": [[-2, -2, -1], [-4, 1, 0], [1, -1, -2]], "nearest_image_Å": 12.6}, "run_times": ["r²SCAN relaxation in VASP, with core levels and a triplet's single point, 2 runs (170 to 171 atoms): 1,319 to 1,831 s each on 16 vCPUs (AMD EPYC).", "r²SCAN relaxation of the perfect cell in VASP, with core levels (170 atoms): 1,010 s on 16 vCPUs (AMD EPYC).", "r²SCAN single point in VASP, and its Bader charges in critic2, 3 runs (170 to 171 atoms): 604 to 781 s each on 16 vCPUs (AMD EPYC).", "r²SCAN single points without a core hole and with each, in VASP, from a semilocal warm-up, 4 runs (170 to 171 atoms): 945 to 2,180 s each on 16 vCPUs (AMD EPYC, Intel Xeon).", "HSE06 single point without a core hole, in VASP, from a semilocal warm-up, 3 runs (170 to 171 atoms): 2,394 to 3,185 s each on 16 vCPUs (AMD EPYC).", "HSE06 single point with a core hole, in VASP, from a semilocal warm-up, 9 runs (170 to 171 atoms): 2,048 to 4,232 s each on 16 vCPUs (AMD EPYC, Intel Xeon).", "PBEsol single points without a core hole and with each, in VASP, from a semilocal warm-up, 4 runs (170 to 171 atoms): 679 to 1,033 s each on 16 vCPUs (AMD EPYC).", "PBEsol single point without a core hole, in VASP, from a semilocal warm-up (170 atoms): 371 s on 16 vCPUs (AMD EPYC)."]}